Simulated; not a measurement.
{"material": "amorphous SiO₂/largely crystalline HfO₂ with an oxide layer of 75% Po and 25% Ga", "family": "dipole layers between amorphous silica and largely crystalline hafnia", "design": {"dopant": "Po", "codopant": "Ga", "share": 25}, "added_cations_1e14_per_cm2": {"Ga": 1.81, "Po": 5.44}, "method": "Learned potentials made this structure. NEP89 quenched the two films, and PET-MAD relaxed them, and then, with every mass set to 25 u, melted the middle of the stack at 5000 K, held it at 3200 K for 4.5 ps, cooled it to 1400 K in 9 ps and then to 100 K, and relaxed it. r²SCAN at 500 eV (PAW, Γ point, dipole correction) then relaxed it for up to 12 steps, towards 0.12 eV/Å. Atoms tagged 0 stayed where the potentials put them, and those tagged 2 moved as one body. The undoped stacks' and crystalline oxides' values were calculated beforehand in the DFT code, with the same PAW files. A threshold shift is the vacuum step of a blank, which is the same stack with a layer of HfO₂, less this stack's.", "check_against_measurements": "This method missed its check: for six elements, differences between mean shifts were 0.32 V off, where 0.25 was allowed and predicting no change gives 0.44. That supports a large change's direction, and not its size. The other quantities are unchecked. No measured shift was compared for Ga. No measured shift was compared for Po.", "limits": "There is no silicon channel, gate metal or fixed charge, and the layer was put at the interface by hand. The potentials have no explicit long-range electrostatics. PET-MAD's energies favour large dipoles more than r²SCAN's do, so it probably exaggerates differences between layers. The slab's free faces can set its gap. The melt's height is fixed by an assumed volume for each oxide, which the added thickness mostly repeats.", "note": "This is one small glass. Its step scatters from glass to glass by 0.6 to 1.2 V, depending on the layer, so only the mean of many is a prediction. A state's shares are as the DFT code divides it among the atoms, and another division would give other shares.", "zero_of_the_shifts": "The blank only adds HfO₂ to HfO₂, which should shift nothing, yet its vacuum step lies 0.26 ± 0.05 V from that of the stack with no layer, for an unknown cause. So the zero of these shifts is unsure by about that much, and those from the blank were mostly more negative than the measured ones.", "threshold_shift_of_all_cells_V": {"mean": -0.705, "standard_error": 0.066, "cells": 123, "mean_from_the_stack_with_no_layer": -0.446}, "r2SCAN": {"vacuum_step_hafnia_less_silica_eV": -0.397, "slab_gap_eV": 2.901, "highest_filled_state_shares": {"O": 0.95, "Si": 0.0, "Hf": 0.04, "Po": 0.01, "Ga": 0.0}, "lowest_empty_state_shares": {"O": 0.48, "Si": 0.02, "Hf": 0.02, "Po": 0.47, "Ga": 0.01}, "threshold_shift_V": -1.28, "largest_force_left_eV_per_angstrom": 0.466, "dopants": {"Ga": {"effective_coordination_number": 3.76, "oxygen_bond_angstrom": 1.868, "share_of_its_oxygens_on_Si": 0.25, "share_of_its_oxygens_on_Hf": 0.5}, "Po": {"effective_coordination_number": 4.2, "oxygen_bond_angstrom": 2.115, "share_of_its_oxygens_on_Si": 0.23, "share_of_its_oxygens_on_Hf": 0.55}}, "Si_O_Si_bridges": 45, "oxygens_on_one_Si": 6, "O_O_bonds": 0}, "structure_from_the_learned_potentials": {"cell_angstrom": [10.5, 10.5, 29.0], "elements": "O O O O Si O O Si Si Si O O Si O O O O Si Si O O O O O Si Si O Si O O O O O Si Si Si O Si Si Si Si O O O O O O Si O O O O O O O O O O Si Si Si O O Si O O Si O O O Si O O O Hf O O Hf O O O Hf O O Hf O Hf Hf O O O O Hf Hf Hf O O O Hf Hf O O O O O O O Hf Hf Hf Hf O O Hf Hf O O O O Hf O O Hf Hf O Hf O Hf O O O Hf O O O O O O Hf O O O O O O O Po O O O O O Po Po Po Po O O Ga O O O Ga O Po O O", "tags": "01001011111001110110111010011010100000000111001001101010000100000110111021211212122221222112111221122222221111111222111112112112121212122222121111111111111111111111111", "positions_angstrom": [[6.782, 2.084, 7.341], [9.646, 8.718, 10.314], [2.41, 1.189, 8.138], [6.141, 0.869, 5.101], [1.527, 6.58, 11.704], [6.708, 7.78, 6.369], [4.968, 4.815, 12.003], [1.954, 2.176, 13.187], [10.156, 5.156, 9.655], [6.548, 8.54, 11.724], [2.884, 3.215, 12.316], [4.824, 8.987, 5.222], [7.979, 6.825, 6.788], [5.206, 2.155, 11.813], [4.917, 6.078, 9.666], [0.922, 5.788, 10.441], [10.348, 5.186, 8.023], [2.436, 0.227, 9.541], [8.572, 7.642, 9.715], [9.706, 1.882, 7.743], [3.736, 0.527, 10.408], [7.616, 8.38, 12.899], [8.908, 6.105, 10.137], [5.014, 4.557, 7.538], [5.228, 0.79, 10.954], [10.426, 5.354, 6.407], [1.465, 5.712, 5.956], [9.788, 2.341, 11.176], [2.383, 9.218, 8.974], [2.702, 5.34, 8.233], [9.962, 3.648, 10.229], [10.083, 3.88, 5.851], [0.528, 2.229, 12.282], [9.359, 0.531, 8.578], [7.016, 2.098, 5.728], [4.957, 0.007, 5.829], [5.346, 5.989, 5.279], [6.513, 0.741, 8.198], [1.21, 9.049, 7.861], [5.143, 7.518, 5.889], [9.977, 2.309, 6.197], [7.144, 8.184, 10.26], [1.179, 0.097, 10.607], [5.561, 2.481, 17.77], [9.336, 6.486, 5.912], [7.905, 10.429, 8.216], [5.825, 10.016, 11.762], [2.366, 6.455, 7.106], [0.948, 1.643, 5.862], [4.595, 7.613, 15.236], [6.159, 1.114, 9.695], [7.331, 5.355, 6.977], [1.155, 8.145, 11.723], [8.602, 1.874, 5.388], [3.961, 3.658, 9.905], [1.222, 7.476, 7.652], [6.362, 3.542, 5.328], [3.753, 7.246, 6.752], [2.174, 0.802, 6.542], [4.665, 6.237, 11.256], [5.979, 4.816, 6.258], [10.334, 9.829, 8.137], [5.356, 10.391, 7.427], [4.13, 4.898, 8.854], [1.809, 9.721, 6.514], [3.128, 6.592, 11.481], [4.252, 3.432, 11.513], [3.577, 0.885, 5.722], [9.401, 1.108, 10.143], [1.647, 2.917, 14.636], [0.26, 9.401, 11.309], [8.545, 7.534, 8.107], [7.657, 5.671, 22.072], [9.477, 0.162, 15.86], [2.405, 6.79, 22.369], [4.397, 3.938, 15.51], [8.878, 5.154, 13.57], [9.407, 1.539, 22.37], [4.184, 7.728, 18.273], [7.655, 8.197, 21.88], [0.607, 6.8, 18.22], [4.155, 4.207, 23.469], [4.147, 2.95, 21.886], [5.905, 8.163, 23.832], [2.405, 1.542, 22.37], [9.434, 9.446, 19.721], [5.907, 6.789, 22.364], [4.154, 9.456, 23.467], [2.408, 5.356, 23.899], [2.524, 10.022, 16.291], [2.82, 2.253, 17.542], [0.652, 8.197, 21.883], [7.682, 8.346, 19.737], [4.111, 8.86, 19.908], [4.327, 5.771, 19.444], [5.908, 5.355, 23.893], [0.653, 2.948, 21.888], [7.628, 6.921, 18.356], [4.161, 2.64, 19.457], [5.906, 1.539, 22.369], [9.406, 2.912, 23.84], [2.403, 8.164, 23.838], [5.905, 0.103, 23.895], [2.406, 0.105, 23.896], [4.155, 0.424, 22.077], [7.655, 2.947, 21.885], [5.936, 1.657, 20.225], [7.424, 2.916, 19.644], [9.23, 5.707, 18.355], [0.615, 2.749, 19.784], [6.183, 4.007, 16.548], [0.394, 1.373, 18.296], [10.357, 4.388, 19.218], [0.655, 9.452, 23.468], [7.656, 9.452, 23.466], [9.406, 0.102, 23.897], [7.81, 4.208, 18.058], [5.61, 4.181, 19.843], [9.41, 6.902, 20.202], [9.336, 0.055, 17.868], [9.308, 2.061, 20.321], [7.656, 0.422, 22.079], [6.068, 0.368, 18.074], [2.161, 0.329, 18.105], [9.405, 8.16, 23.835], [0.647, 8.213, 19.713], [2.396, 1.752, 20.215], [7.657, 4.205, 23.465], [2.091, 5.829, 16.019], [9.404, 5.354, 23.895], [2.636, 7.042, 20.261], [0.656, 4.204, 23.472], [5.209, 5.591, 17.541], [5.904, 2.915, 23.837], [6.036, 9.556, 19.756], [0.656, 0.421, 22.077], [0.658, 5.669, 22.079], [2.404, 2.914, 23.842], [9.408, 6.788, 22.366], [4.147, 8.199, 21.883], [5.403, 10.122, 16.304], [4.155, 5.673, 22.078], [2.646, 0.759, 13.451], [6.894, 5.908, 15.652], [0.589, 9.295, 17.82], [7.373, 3.126, 15.13], [3.788, 9.7, 14.797], [9.703, 5.984, 16.312], [3.02, 4.276, 19.387], [2.176, 9.568, 19.781], [1.331, 5.884, 13.15], [10.093, 10.058, 12.648], [9.107, 3.246, 14.124], [8.655, 9.852, 14.107], [5.885, 7.459, 16.88], [0.762, 7.503, 16.284], [2.356, 8.08, 14.338], [5.435, 7.408, 12.012], [8.493, 6.349, 14.892], [8.528, 2.527, 12.244], [7.616, 9.439, 17.833], [5.741, 7.046, 20.322], [2.886, 3.096, 15.972], [9.225, 8.068, 14.908], [3.157, 6.145, 14.317], [7.866, 1.424, 18.285], [4.112, 0.284, 18.788]]}, "structure_after_r2SCAN": {"cell_angstrom": [10.5, 10.5, 29.0], "elements": "O O O O Si O O Si Si Si O O Si O O O O Si Si O O O O O Si Si O Si O O O O O Si Si Si O Si Si Si Si O O O O O O Si O O O O O O O O O O Si Si Si O O Si O O Si O O O Si O O O Hf O O Hf O O O Hf O O Hf O Hf Hf O O O O Hf Hf Hf O O O Hf Hf O O O O O O O Hf Hf Hf Hf O O Hf Hf O O O O Hf O O Hf Hf O Hf O Hf O O O Hf O O O O O O Hf O O O O O O O Po O O O O O Po Po Po Po O O Ga O O O Ga O Po O O", "tags": "01001011111001110110111010011010100000000111001001101010000100000110111021211212122221222112111221122222221111111222111112112112121212122222121111111111111111111111111", "positions_angstrom": [[6.782, 2.084, 7.341], [9.506, 8.815, 10.32], [2.41, 1.189, 8.138], [6.141, 0.869, 5.101], [1.402, 6.581, 11.595], [6.708, 7.78, 6.369], [5.052, 4.906, 11.932], [1.812, 2.467, 12.996], [10.01, 5.172, 9.616], [6.422, 8.546, 11.681], [2.879, 3.488, 12.275], [4.824, 8.987, 5.222], [7.979, 6.825, 6.788], [5.148, 2.191, 11.829], [4.882, 6.136, 9.604], [0.802, 5.685, 10.415], [10.348, 5.186, 8.023], [2.442, 0.231, 9.523], [8.492, 7.696, 9.707], [9.706, 1.882, 7.743], [3.736, 0.504, 10.412], [7.457, 8.293, 12.875], [8.825, 6.171, 10.136], [5.014, 4.557, 7.538], [5.214, 0.843, 10.945], [10.426, 5.354, 6.407], [1.465, 5.712, 5.956], [9.658, 2.423, 11.094], [2.403, 9.224, 8.952], [2.702, 5.34, 8.233], [9.628, 3.688, 10.095], [10.083, 3.88, 5.851], [0.531, 2.44, 11.962], [9.359, 0.531, 8.578], [7.016, 2.098, 5.728], [4.957, 0.007, 5.829], [5.346, 5.989, 5.279], [6.513, 0.741, 8.198], [1.21, 9.049, 7.861], [5.143, 7.518, 5.889], [9.977, 2.309, 6.197], [7.038, 8.201, 10.226], [1.142, 0.136, 10.52], [5.274, 2.887, 17.25], [9.336, 6.486, 5.912], [7.905, 10.429, 8.216], [5.869, 10.098, 11.774], [2.366, 6.455, 7.106], [0.948, 1.643, 5.862], [4.467, 7.925, 14.814], [6.142, 1.153, 9.684], [7.331, 5.355, 6.977], [1.145, 8.169, 11.455], [8.602, 1.874, 5.388], [4.009, 3.662, 9.893], [1.222, 7.476, 7.652], [6.362, 3.542, 5.328], [3.753, 7.246, 6.752], [2.174, 0.802, 6.542], [4.578, 6.277, 11.179], [5.979, 4.816, 6.258], [10.334, 9.829, 8.137], [5.356, 10.391, 7.427], [4.13, 4.898, 8.854], [1.809, 9.721, 6.514], [3.004, 6.43, 11.368], [4.279, 3.526, 11.513], [3.577, 0.885, 5.722], [9.325, 1.118, 10.136], [1.365, 3.19, 14.393], [0.223, 9.453, 11.226], [8.545, 7.534, 8.107], [7.363, 6.103, 21.548], [9.224, 0.787, 15.322], [2.111, 7.222, 21.844], [4.094, 4.411, 15.08], [8.534, 5.481, 13.11], [9.113, 1.97, 21.846], [3.891, 8.177, 17.75], [7.361, 8.629, 21.356], [0.295, 7.162, 17.732], [3.861, 4.638, 22.944], [3.853, 3.382, 21.361], [5.612, 8.594, 23.307], [2.111, 1.973, 21.846], [9.194, 9.886, 19.197], [5.613, 7.22, 21.839], [3.861, 9.887, 22.942], [2.114, 5.788, 23.374], [2.363, 10.541, 15.832], [2.535, 2.745, 17.18], [0.358, 8.628, 21.358], [7.456, 8.787, 19.241], [3.855, 9.304, 19.392], [4.015, 6.192, 18.968], [5.615, 5.786, 23.368], [0.36, 3.379, 21.363], [7.372, 7.339, 17.87], [3.864, 3.07, 18.976], [5.612, 1.971, 21.844], [9.112, 3.343, 23.316], [2.109, 8.595, 23.314], [5.612, 0.535, 23.371], [2.113, 0.537, 23.372], [3.861, 0.856, 21.552], [7.361, 3.378, 21.36], [5.662, 2.071, 19.697], [7.153, 3.319, 19.165], [8.936, 6.102, 17.818], [0.338, 3.169, 19.277], [5.926, 4.44, 16.123], [0.117, 1.796, 17.773], [10.015, 4.78, 18.706], [0.361, 9.884, 22.943], [7.362, 9.883, 22.941], [9.112, 0.533, 23.372], [7.498, 4.621, 17.574], [5.311, 4.6, 19.331], [9.131, 7.34, 19.682], [9.089, 0.469, 17.396], [9.033, 2.454, 19.793], [7.362, 0.854, 21.554], [5.807, 0.798, 17.55], [1.894, 0.763, 17.619], [9.111, 8.592, 23.31], [0.416, 8.592, 19.196], [2.103, 2.146, 19.705], [7.363, 4.637, 22.941], [1.965, 6.008, 15.773], [9.111, 5.786, 23.37], [2.311, 7.473, 19.727], [0.362, 4.635, 22.947], [4.938, 6.023, 17.088], [5.611, 3.346, 23.312], [5.791, 9.967, 19.196], [0.362, 0.852, 21.553], [0.364, 6.101, 21.554], [2.11, 3.346, 23.318], [9.114, 7.22, 21.841], [3.853, 8.631, 21.358], [5.213, 10.53, 15.765], [3.861, 6.105, 21.553], [2.5, 1.044, 13.186], [6.642, 6.333, 15.226], [0.322, 9.658, 17.227], [7.141, 3.499, 14.771], [3.588, 10.058, 14.392], [9.414, 6.208, 15.743], [2.703, 4.707, 18.932], [1.898, 9.988, 19.253], [1.133, 6.08, 13.094], [10.133, 10.082, 12.606], [8.924, 3.74, 13.969], [8.506, 10.226, 13.806], [5.663, 7.861, 16.492], [0.477, 7.739, 15.791], [2.159, 8.351, 14.148], [5.162, 7.576, 11.89], [8.116, 6.858, 14.28], [8.513, 2.551, 12.288], [7.386, 9.849, 17.276], [5.43, 7.487, 19.788], [2.519, 3.752, 15.71], [8.965, 8.519, 14.813], [3.085, 6.452, 14.132], [7.598, 1.836, 17.78], [3.855, 0.706, 18.266]]}, "run_times": ["melt and quench of 2 cells with the learned potential PET-MAD, 64 runs (167 atoms): 2,151 to 11,276 s each on 4 vCPUs (AMD EPYC, Intel Xeon).", "r²SCAN relaxation, 127 runs (167 atoms): 520 to 3,984 s each on 16 vCPUs (AMD EPYC, Intel Xeon).", "HSE06 single point, 4 runs (167 atoms): 663 to 1,108 s each on 16 vCPUs (AMD EPYC, Intel Xeon)."]}